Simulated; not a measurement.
{"formula": "K3PO4·7H2O", "space_group": "P2_1", "property": "a calculation that gave no result", "of": {"calculation": "Bader's analysis"}, "method": {"name": "Bader's analysis, for the crystal as relaxed in r²SCAN", "program": "dft"}, "notes": ["The remaining notes are on the crystal's structure and ground state.", "The gap in r²SCAN is typically 20 to 30% too narrow, by our tests."], "structure": {"cell": {"a": 7.838, "b": 9.311, "c": 8.428, "beta": 108.93}, "sites": [["K", "2a", 0.0265, 0, 0.3161], ["K", "2a", 0.0745, 0.1273, 0.7673], ["K", "2a", 0.3545, 0.6045, 0.1241], ["H", "2a", 0.0389, 0.3237, 0.4142], ["H", "2a", 0.0749, 0.7786, 0.9373], ["H", "2a", 0.1155, 0.2027, 0.1343], ["H", "2a", 0.1596, 0.7684, 0.6055], ["H", "2a", 0.2629, 0.3481, 0.3466], ["H", "2a", 0.2942, 0.4724, 0.4783], ["H", "2a", 0.3314, 0.9692, 0.9906], ["H", "2a", 0.3251, 0.8467, 0.8569], ["H", "2a", 0.3423, 0.2987, 0.9523], ["H", "2a", 0.3505, 0.4163, 0.8166], ["H", "2a", 0.3437, 0.1025, 0.5137], ["H", "2a", 0.3471, 0.7865, 0.4594], ["H", "2a", 0.3666, 0.9618, 0.6243], ["H", "2a", 0.4026, 0.8792, 0.3313], ["P", "2a", 0.4749, 0.1493, 0.2479], ["O", "2a", 0.0053, 0.6948, 0.9499], ["O", "2a", 0.0311, 0.7607, 0.5377], ["O", "2a", 0.2122, 0.4413, 0.3671], ["O", "2a", 0.2667, 0.8816, 0.9369], ["O", "2a", 0.2781, 0.381, 0.8851], ["O", "2a", 0.311, 0.1772, 0.3085], ["O", "2a", 0.3103, 0.8102, 0.3402], ["O", "2a", 0.3275, 0.0619, 0.6156], ["O", "2a", 0.3899, 0.776, 0.6928], ["O", "2a", 0.412, 0.1394, 0.0549], ["O", "2a", 0.4337, 0.5066, 0.6766]], "relaxed_in": "r²SCAN", "starting_structure": "a measured one, of the deuterated compound, from the Crystallography Open Database"}, "ground_state": {"method": "r²SCAN", "program": "dft", "energy_above_hull_meV_per_atom": 0, "magnetic_order": "none"}, "notes_on_the_results": {"notes": ["The DFT code has no result, since this run didn't finish."]}, "run_times": {"this_calculation": ["r²SCAN single point with Bader charges, stopped by an error, 3 runs (58 atoms, 72 k-points): 1.7 to 3.1 min each on 16 vCPUs (AMD EPYC), summing to 7.0 min."]}}